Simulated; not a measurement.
{"formula": "PtB", "space_group": "I4/mmm", "property": "optical response and colour of a metal", "method": {"name": "r²SCAN", "program": "dft", "known_error": "In our tests on 21 metals, its reflectance near 633 nm missed the measured one by 4 percentage points in the median, but by 19 to 28 in copper, TiN and AuAl₂, and in an earlier test by 38 in VN."}, "notes": ["The spectrum is that of independent particles, without local fields or spin–orbit coupling. The free electrons' damping isn't calculated, but taken as 0.1 eV. The transitions between bands are smeared by 0.1 eV, and their lifetimes, which would smooth peaks and dips, are left out.", "A reflectance is a flat surface's at normal incidence, and the colour is that of its mirror reflection in daylight. They and ε are means over polarisations. The film is free-standing and has that mean ε, and the sunlight is AM1.5G. The sphere is far smaller than the wavelength, and a value for a range is a mean over photon energy.", "The lowest plasmon is taken as the first energy at which ε₁ rises through zero with an ε₂ under 2, or under 5 if that zero is sharp. The strongest peak of energy loss can lie far higher. Over 8 eV ε₁ often grazes zero, so the plasmon can be many eV wide, and another zero could have counted. Its energy hasn't been tested against measurement."], "values": {"unscreened_plasma_energy_of_free_electrons_eV": 3.56, "least_unscreened_plasma_energy_over_polarisations_eV": 2.52, "polarisation_of_plasmon_and_onset": "across c", "lowest_plasmon_eV": 17.89, "interband_onset_eV": null, "reflectance_percent": {"450 nm": 45, "550 nm": 40, "633 nm": 43, "650 nm": 43}, "permittivity_at_633_nm": {"ε1": 11, "ε2": 14}, "interband_ε2": {"0.5 eV": 7.9, "0.75 eV": 9.7, "1 eV": 9.6, "1.25 eV": 9.6, "1.5 eV": 12, "2 eV": 14, "3 eV": 17, "5 eV": 9.8}, "colour_CIELAB": {"L*": 70, "a*": 3, "b*": -5, "C*": 6}, "sunlight_absorbed_by_an_opaque_piece_percent": 57, "daylight_through_a_10_nm_film_percent": 32, "width_of_hyperbolic_range_eV": 0.0, "absorption_of_a_small_sphere_in_water_um2_per_um3": {"400 to 700 nm": 8.2, "700 to 1350 nm": 3.6}, "mean_interband_ε2_from_800_to_2500_nm": 9.8}, "structure": {"cell": {"a": 3.817, "c": 7.508}, "sites": [["Pt", "4d", 0, 0.5, 0.25], ["B", "4e", 0, 0, 0.1137]], "relaxed_in": "r²SCAN", "starting_structure": "a calculated one from the Alexandria database"}, "ground_state": {"method": "r²SCAN", "program": "dft", "energy_above_hull_meV_per_atom": 0, "magnetic_order": "none"}, "notes_on_the_results": {"notes": ["The free electrons' plasma energy is 3.56 eV (4.0 across c and 2.5 along c). The plasmon is given for light polarised across c, where the crystal conducts best. That polarisation's ε₁ first rises through zero at 0.79 eV, but with an ε₂ of 18 that is too damped to count as a plasmon. The lowest zero that is sharp, or has little loss, is the plasmon at 17.89 eV. By axis, the lowest plasmons are: none under 8 eV (a zero at 0.79 eV is too damped) across c and 0.71 eV along c.", "Up to 8 eV, the mean ε₂ of the transitions between bands has local peaks of 14 at 1.9 eV and 20 at 3.8 eV. For light polarised across c, the ε₂ of the transitions between bands is already over 1 at 0.3 eV, the lowest energy that is looked at, so no onset is given. A clear window, in which it stays under 1 just above the plasmon, is looked for only where the plasmon lies under 5 eV.", "At 633 nm, depending on the polarisation, it reflects 46% across c and 37% along c, a contrast of 9 points.", "Between 0.5 and 5 eV, a small sphere of it in water absorbs with its most prominent peak at 0.64 eV, where its cross-section for each volume is 10 μm² per μm³ and ε is −2.9 + 2.7i for the polarisation that absorbs most. By 5 eV that cross-section has risen further, to 55. The sphere's plasmon needs ε₁ near −3.5 and a small ε₂.", "From 5.45 eV to 8 eV, the highest that is looked at, ε₁ is negative for one polarisation and positive for another, and that is the widest of several such stretches. But to count as hyperbolic it has to be larger in size than ε₂ in both, and no such range is 0.05 eV wide. Within that stretch it comes nearest at 7.28 eV, where ε is −2.5 + 5.1i across c and 3.1 + 5.3i along c."]}, "run_times": {"this_property": ["r²SCAN single point with independent-particle optics (4 atoms, 1,024 k-points, 28 empty bands): 2.4 min on 4 vCPUs (AMD EPYC)."]}}